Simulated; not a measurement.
{"material": "A free film of tetragonal (P4₂/nmc) Hf0.5Zr0.5O2 with (112) faces, 16 layers of cations thick, at its crystal's own lattice, bare", "series": ["A free film of tetragonal (P4₂/nmc) Hf0.5Zr0.5O2 with (112) faces, at its crystal's own lattice, bare. What changes is the thickness.", "A free film of a compound in the phase tetragonal (P4₂/nmc) with (112) faces, 16 layers of cations thick, at its crystal's own lattice, bare. What changes is the compound.", "A free film of Hf0.5Zr0.5O2 with faces that come from the fluorite cube's {110}, 16 layers of cations thick, at its crystal's own lattice, bare. What changes is the phase and its face."], "method": "Plane-wave PAW DFT in VASP 6.6.1, with static nuclei and a 600 eV cutoff, on a neutral periodic film of Hf16Zr16O64 with 14 Å of vacuum and a dipole correction. It was cut from the crystal's r²SCAN+rVV10 structure (indexed on a cell of 3.580, 3.580 and 5.181 Å at 90.0°, 90.0° and 90.0°), with a face of 5.062 × 7.243 Å at 90.0°. Hf and Zr fill alternate planes, which cross the film. Energies are on a 2×1 k-mesh that is shifted off Γ. Levels are on a 2×2 one with Γ, which can miss a band's edge, and so are HSE06's energies, as differences from r²SCAN+rVV10's. One-shot HSE06 is HSE06's energy and levels on r²SCAN+rVV10's orbitals, without self-consistency. There is no vibrational energy, substrate or electrode. The learned potential PET-MAD, with an electrostatic term of ours, relaxed 232 arrangements of a face on 1 cut between the layers of cations, with the inside held, and then 32 whole films. It also relaxed 23 starts made from the forms that like films take at another thickness or strain, in a smaller cell or in a like compound, or from its own with Hf and Zr exchanged. With steps from PET-MAD, r²SCAN+rVV10 relaxed 4 structures, and this is the lowest that keeps the phase. The others ended +0.05, +0.06 and -1.48 eV from it. No larger cell was searched, and no other phase unless this film or a like one fell into it. Every atom was free, with no symmetry. The other functionals' values are single points on that structure and on its crystal's. By our own marks, a film keeps its phase if at most a twentieth of its middle layers' bonds break, as few are new, and as vectors they lie within 0.3 Å of the crystal's on average, and keep 40% of the differences between their lengths. A bond that moves by over 1.2 Å counts as broken.", "known_errors": ["r²SCAN+rVV10's bare surface energies, as means over Wulff shapes, against 17 measured on oxides, nearly all by calorimetry on powders: 28% off on average (our mark is 25%), and 7 are too large in size; the changes between them are 79% off (mark 50%), and 37 of 49 go the right way. This missed our marks. The measurements disagree too: monoclinic ZrO2 has 3.45 J/m² by its heat of solution (Radha et al., 2009), and 1.93 by that of adsorbing water (Drazin and Castro, 2015).", "r²SCAN+rVV10's shifts of the outer atoms, against 18 from diffraction on TiO2, Al2O3, MgO and ZnO: 64% off on average (our mark is 40%), and 12 are too large in size; 16 of 18 have the right sign. This missed our marks.", "The crystals' ionisation energies in HSE06, one-shot or self-consistent, against 9 from photoemission on oxides and GaN: 7% off on average (our mark is 10%), and 3 are too large in size; the changes between them are 71% off (mark 50%), and 24 of 27 go the right way. This missed our marks.", "A search with twice the effort, from another seed, found a lower form, by over 0.02 J/m², in 0 of 40 bare films that keep their phase. The largest gain was 0.00 J/m², or 0% of their mean surface energy.", "The records give the forms so found, but a film with no such start may have missed as much.", "In PBEsol, Quantum ESPRESSO's energies for each area differ from VASP's by 1.1% on average, in 82 of our bare films.", "On average over the 306 of our bare Hf0.5Zr0.5O2 films that had both, one-shot HSE06 differs from self-consistent HSE06 by 0.2% in the energy for each area, +0.05 eV (+0.6%) in the ionisation energy and +0.13 eV (+2.4%) in the gap."], "doubts": ["Some of these results are doubtful; see the notes after them."], "thickness_at_the_crystal's_density_nm": 2.9, "r²SCAN+rVV10_phase": "Of the 128 bonds that its middle has as cut, it has broken 0, and it has made 0 new. As vectors they lie 0.03 Å from the crystal's, and have 101% of the differences between their lengths. The coordination there is 6.7. So it keeps its phase. It is only metastable, as another film that was found lies 1.48 eV a cell (46 meV per cation) lower in r²SCAN+rVV10, at the same lattice. Of the 128 bonds that that one's middle has as cut, it has broken 16, and it has made 0 new. As vectors they lie 0.55 Å from the crystal's, and have 118% of the differences between their lengths. The coordination there is 6.8. So it has left its phase, as it was cut. Of the compound's crystals that we calculated, each turned and strained to fit, the nearest to its middle is polar orthorhombic (Pca2₁), with the atoms a root-mean-square 0.02 Å off, and the next is non-polar orthorhombic (Pbcn), at 0.41 Å.", "energies": {"about": "The film's energy over that of its crystal, for the area of its two faces, so it's their mean.", "surface_energy_J_per_m2": {"r²SCAN+rVV10": 1.935, "r²SCAN": 1.663, "PBEsol": 1.575, "LDA": 1.853, "one-shot HSE06": 1.522, "spread_as_percent_of_the_main_value": 21}, "the_compound's_usual_phase": "monoclinic (P2₁/c)", "the_film's_energy_over_that_phase's_crystal_meV_per_cation": {"r²SCAN+rVV10": 371.7, "r²SCAN": 352.0, "PBEsol": 331.9, "LDA": 349.8, "one-shot HSE06": 343.6}, "its_own_crystal's_part_of_that_meV_per_cation": {"r²SCAN+rVV10": 94.9, "r²SCAN": 114.1, "PBEsol": 106.6, "LDA": 84.7, "one-shot HSE06": 125.9}}, "r²SCAN+rVV10_stress": {"about": "The film's stress beyond its crystal's, as the mean of its two faces. It's positive where a face would shrink, and x is along the cell's first axis.", "surface_stress_N_per_m": {"xx": -3.0, "yy": 4.65, "xy": -0.03}}, "levels_eV": {"the_top's_vacuum_over_the_bottom's": {"r²SCAN+rVV10": -0.01, "r²SCAN": -0.01, "PBEsol": -0.01, "LDA": -0.01}, "about_the_edges": "Against the vacuum beside each face. The film's own edges are its last filled and first empty levels, wherever in the film they lie. The crystal's edges are those of the bulk, placed by the mean potential at the middle layers' cations, so they leave out surface states and confinement.", "the_film's_own_edges": {"r²SCAN+rVV10": {"top": {"ionisation_energy": 6.52, "electron_affinity": 2.42}, "bottom": {"ionisation_energy": 6.53, "electron_affinity": 2.42}, "gap": 4.1}, "one-shot HSE06": {"top": {"ionisation_energy": 7.27, "electron_affinity": 1.95}, "bottom": {"ionisation_energy": 7.28, "electron_affinity": 1.96}, "gap": 5.32}}, "the_crystal's_edges": {"r²SCAN+rVV10": {"top": {"ionisation_energy": 7.26, "electron_affinity": 2.44}, "bottom": {"ionisation_energy": 7.26, "electron_affinity": 2.44}, "gap": 4.82}, "one-shot HSE06": {"top": {"ionisation_energy": 7.96, "electron_affinity": 1.92}, "bottom": {"ionisation_energy": 7.97, "electron_affinity": 1.93}, "gap": 6.04}}}, "r²SCAN+rVV10_structure": {"about": "Coordinations are Hoppe's effective ones, with their weighted bond lengths. An anion's charge is Bader's, with its hydrogens'. A face's anions are those down to 1.2 Å under its outer layer of cations.", "space_group_within_0.05_A": "P2_1", "its_cut_leaves_two_like_faces": true, "the_crystal": {"coordination": 6.7, "bond_A": 2.15, "bader_charge_e": 2.68, "anions": ["8 O on 4 cations at 2.22 Å, -1.34 e"]}, "layers_of_cations_from_the_top": {"coordination": [5.2, 5.9, 6.6, 6.3, 6.7, 6.6, 6.8, 6.7, 6.7, 6.8, 6.6, 6.7, 6.3, 6.6, 5.9, 5.2], "bond_A": [2.077, 2.1, 2.144, 2.133, 2.151, 2.144, 2.152, 2.149, 2.149, 2.152, 2.145, 2.151, 2.134, 2.143, 2.1, 2.077], "bader_charge_e": [2.6, 2.64, 2.68, 2.67, 2.68, 2.68, 2.68, 2.68, 2.68, 2.68, 2.68, 2.68, 2.67, 2.68, 2.64, 2.6]}, "spacings_between_them_A": [1.495, 2.046, 1.763, 1.832, 1.81, 1.809, 1.812, 1.809, 1.812, 1.809, 1.81, 1.832, 1.762, 2.048, 1.494], "their_changes_from_the_crystal's_percent": [-17.4, 13.0, -2.6, 1.2, 0.0, -0.1, 0.1, -0.1, 0.1, -0.1, 0.0, 1.2, -2.7, 13.1, -17.5], "each_face's_anions_and_any_foreign_ones_inside": {"top": ["2 O on 2 cations at 2.02 Å, -1.25 e", "2 O on 3 cations at 2.11 Å, -1.31 e"], "bottom": ["2 O on 2 cations at 2.02 Å, -1.25 e", "2 O on 3 cations at 2.11 Å, -1.31 e"]}, "cell_A": [[5.062, 0.0, 0.0], [0.0, 7.243, 0.0], [0.0, 0.0, 42.5]], "fractional_positions": {"O": "0.8979 0.1290 0.8357; 0.3759 0.7204 0.8288; 0.8945 0.6134 0.8176; 0.3446 0.1170 0.8149; 0.3656 0.4106 0.7847; 0.7993 0.9138 0.7820; 0.8598 0.3141 0.7771; 0.2930 0.8613 0.7726; 0.7535 0.6305 0.7424; 0.2782 0.1667 0.7382; 0.7708 0.0985 0.7292; 0.2324 0.6011 0.7279; 0.2528 0.8947 0.6964; 0.7403 0.3944 0.6954; 0.7580 0.8309 0.6892; 0.2408 0.3405 0.6872; 0.7573 0.1289 0.6540; 0.2556 0.6391 0.6534; 0.2553 0.0820 0.6448; 0.7572 0.5890 0.6443; 0.7548 0.8821 0.6108; 0.2514 0.3787 0.6106; 0.7518 0.3248 0.6025; 0.2542 0.8305 0.6021; 0.2504 0.1248 0.5682; 0.7513 0.6212 0.5682; 0.7506 0.0736 0.5596; 0.2500 0.5715 0.5595; 0.7488 0.3686 0.5257; 0.2497 0.8665 0.5254; 0.2485 0.3176 0.5172; 0.7497 0.8152 0.5170; 0.2499 0.6130 0.4830; 0.7487 0.1106 0.4828; 0.7498 0.5617 0.4746; 0.2489 0.0595 0.4743; 0.7505 0.8568 0.4405; 0.2510 0.3545 0.4404; 0.2517 0.8071 0.4318; 0.7506 0.3034 0.4318; 0.7546 0.5978 0.3979; 0.2522 0.1036 0.3975; 0.7517 0.0497 0.3894; 0.2552 0.5462 0.3892; 0.2574 0.8394 0.3557; 0.7559 0.3466 0.3552; 0.7557 0.7895 0.3466; 0.2578 0.2998 0.3460; 0.7415 0.0883 0.3128; 0.2585 0.5980 0.3108; 0.2409 0.0343 0.3047; 0.7534 0.5341 0.3035; 0.7333 0.8280 0.2721; 0.2722 0.3303 0.2708; 0.7799 0.2615 0.2618; 0.2542 0.7989 0.2575; 0.7935 0.5677 0.2274; 0.3613 0.1151 0.2229; 0.2997 0.5153 0.2181; 0.8668 0.0182 0.2152; 0.8452 0.3120 0.1851; 0.3949 0.8156 0.1824; 0.8763 0.7084 0.1712; 0.3986 0.2999 0.1643", "Zr": "0.0689 0.3464 0.8172; 0.5701 0.6515 0.7896; 0.0041 0.8538 0.7357; 0.4986 0.1172 0.6922; 0.9962 0.3590 0.6483; 0.5004 0.6048 0.6066; 0.9998 0.8476 0.5640; 0.4988 0.0921 0.5213; 0.9989 0.3359 0.4787; 0.5000 0.5804 0.4360; 0.0006 0.8235 0.3934; 0.4965 0.0694 0.3517; 0.9993 0.3116 0.3078; 0.5045 0.5757 0.2643; 0.0706 0.7772 0.2104; 0.5696 0.0823 0.1828", "Hf": "0.0879 0.8959 0.8168; 0.5349 0.1362 0.7740; 0.0020 0.3758 0.7316; 0.4924 0.6193 0.6922; 0.9981 0.8608 0.6498; 0.4989 0.1017 0.6064; 0.9991 0.3481 0.5638; 0.4986 0.5922 0.5212; 0.9987 0.8360 0.4788; 0.4993 0.0800 0.4362; 0.9991 0.3266 0.3936; 0.4984 0.5676 0.3502; 0.9928 0.8096 0.3079; 0.5026 0.0533 0.2685; 0.0359 0.2925 0.2260; 0.5885 0.5329 0.1833"}}, "notes_on_the_results": {"doubts": ["Any faces with which it leaves its phase are passed over, so its faces needn't be those that it has at other thicknesses.", "No barrier towards the lower film was calculated, so this one may only rest on a shoulder on the way there."]}, "run_times": ["a crystal's r²SCAN+rVV10 relaxation in VASP, with steps from PET-MAD, 5 runs (12 to 24 atoms): 246 to 776 s each on 16 vCPUs (AMD EPYC, Intel Xeon).", "a search of the faces with the learned potential PET-MAD, 2 runs (96 atoms): 415 to 482 s each on 16 vCPUs (Intel Xeon).", "a film's r²SCAN+rVV10 relaxation in VASP, with steps from PET-MAD, 4 runs (96 atoms): 1,046 to 2,242 s each on 32 vCPUs (AMD EPYC, Intel Xeon).", "relaxations with the learned potential PET-MAD, 2 runs (96 atoms): 209 to 259 s each on 8 vCPUs (AMD EPYC).", "a film's single points in VASP, in r²SCAN+rVV10, r²SCAN, PBEsol and the LDA, with Bader's charges by critic2 (96 atoms): 1,588 s on 32 vCPUs (AMD EPYC).", "a film's one-shot HSE06 single point in VASP, after one in r²SCAN+rVV10 (96 atoms): 2,306 s on 32 vCPUs (AMD EPYC).", "a crystal's single points in VASP, in r²SCAN+rVV10, r²SCAN, PBEsol and the LDA, with Bader's charges by critic2 (12 atoms): 160 s on 8 vCPUs (Intel Xeon).", "a crystal's one-shot HSE06 single point in VASP, after one in r²SCAN+rVV10, 3 runs (12 atoms): 203 to 254 s each on 8 vCPUs (AMD EPYC).", "a crystal's single points in VASP, in r²SCAN+rVV10, r²SCAN, PBEsol and the LDA, with Bader's charges by critic2, 2 runs (12 atoms): 192 to 322 s each on 16 vCPUs (AMD EPYC)."]}